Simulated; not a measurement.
{"formula": "La4CoPd3", "space_group": "Pmm2", "property": "magnetic ground state among collinear orders", "method": {"name": "r²SCAN", "program": "dft", "known_error": "On metals of V to Ni other than oxides and halides in our tests, it told rightly whether a magnet has a net moment or is an antiferromagnet in 82 of 96, made strong magnets' net moments 14% too large on average, and gave moments to 13 of 22 that have no magnetic order. Its competing phases and elements may have used any of our builds. Put on one zero, their energies agreed within 0.13 meV per atom in nine of ten, but about one magnetic run in fifty ended in another state."}, "notes": ["The moments are spins alone, and a site's is that within a sphere whose radius is about 0.4 of its atom's shortest bond.", "A label such as La1 counts that element's sites, in the structure's order.", "r²SCAN puts the magnetic metals Cr, Fe and Co too low in energy beside many of their compounds, so one that has been made can seem unstable, most of all where that element is among its competing phases.", "Plain r²SCAN's moments in the antiferromagnetic metals that we tested were about right where the measured ones are large, but 1 to 2 μB too high where those are about 2 μB or less. Plain r²SCAN also gives moments, small or large, to many metals that have no magnetic order."], "caution": "Some of these results are doubtful; see the notes after them.", "values": {"magnetic_order": "antiferromagnetic", "kind_of_order_is_decided_in_this_method": true, "net_moment_μB_per_formula_unit": 0.0, "site_moments_μB": {"La1": [0.1, -0.1], "La3": [0.05, -0.05], "Co": [1.34, -1.34]}, "list_of_orders": [{"order": "the ground state's order (spins opposed in none of the Co–Co pairs at 3.92 Å, all at 4.66 Å and none at 10.89 Å)", "energy_meV_per_magnetic_atom": -34}, {"order": "spins opposed in none of the Co–Co pairs at 3.92 Å, all at 4.66 Å and all at 10.89 Å", "energy_meV_per_magnetic_atom": -28}, {"order": "spins opposed in none of the Co–Co pairs at 3.92 Å, none at 4.66 Å and all at 10.89 Å", "energy_meV_per_magnetic_atom": -2.2}, {"order": "parallel spins", "energy_meV_per_magnetic_atom": 0}, {"order": "spins opposed in all of the Co–Co pairs at 3.92 Å, none at 4.66 Å and none at 10.89 Å", "energy_meV_per_magnetic_atom": 51}]}, "structure": {"cell": {"a": 3.911, "b": 4.659, "c": 10.94}, "sites": [["La", "1a", 0, 0, 0], ["La", "1b", 0, 0.5, 0.2822], ["La", "1c", 0.5, 0, 0.523], ["La", "1d", 0.5, 0.5, 0.7873], ["Co", "1a", 0, 0, 0.7415], ["Pd", "1b", 0, 0.5, 0.5665], ["Pd", "1c", 0.5, 0, 0.2356], ["Pd", "1d", 0.5, 0.5, 0.0673]], "relaxed_in": "r²SCAN", "starting_structure": "a calculated one from the Alexandria database"}, "ground_state": {"method": "r²SCAN", "program": "dft", "energy_above_hull_meV_per_atom": 54}, "notes_on_the_results": {"notes": ["By their coarse meshes of k-points, the list's energies can be several meV off.", "Spins are parallel out to 3.91 Å, and opposed in all of the Co–Co pairs at 4.66 Å and in all at 6.08 Å. The spins form alternating (010) layers, 4.7 Å apart.", "This is the lowest state found from nine collinear starts. The list's distances and energies, per Co, are from rougher runs with fewer k-points, on the structure relaxed from parallel spins. With the two compared states relaxed and with the full k-points, this state lies 27 meV per Co below the state whose large Co spins are parallel. The list leaves out further states, from +53 up."]}}